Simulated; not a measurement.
{"material": "amorphous ZrO₂", "defect": "Y in place of Zr", "method": "These results are calculated by density functional theory, in the hybrid HSE06 unless a key names another functional. The film is modelled by 6 periodic cells, with no surface, which were chosen from 12 for a low energy and a wide gap. First the learned potential PET-MAD-S 1.6 quenched them from the melt at about 70 K/ps, with springs to keep hot anions from pairing. r²SCAN then aged each by keeping whichever of over 100 local disturbances lowered it, and r²SCAN+rVV10 relaxed it to zero stress. Plain r²SCAN then relaxed its atoms once more. Each site is a random Zr atom of a cell. The film only relaxes about the defect, and isn't melted or annealed with it, so an impurity that was there during growth may be bonded otherwise. Our plane-wave PAW DFT code relaxed each charge at fixed volume and spin, first in r²SCAN (500 eV) from distorted starts and from the neighbouring charges' structures, and then in HSE06 (450 eV) from the best of those, at Γ. Spin–orbit coupling and zero-point motion are left out. Charged cells have Kumagai and Oba's correction, and vertical levels that of Gake et al., both in our own code, with the film's dielectric constants from perturbation theory in r²SCAN, at Γ in one to three of its cells.", "known_error": "In our tests, mostly on vacancies, H and main-group guests in oxides and nitrides, a site's thermodynamic level in HSE06 moved by 0.05 eV in VASP at the same structures (root mean square), by 0.2 in a cell four times as large, and by 0.2 with 60% more starts, which moved a mean of six sites by 0.1. Most hardly moved, and a few by 1 eV or more. Those starts moved HSE06's vertical levels by 0.4 eV, and formation energies in both HSE06 and r²SCAN by 0.2, apart from two sites in Si₃N₄. Where we compared them, HSE06's gaps of such cells lay from about 1.5 eV under measured ones (SiO₂ and AlN) to about 1 over (Nb₂O₅), so whether a level near an edge is in a real film's gap isn't settled.", "check_against_measurements": "In HSE06, eleven vertical levels in amorphous oxides were 0.9 eV from measured absorption, photoemission and detrapping energies (root mean square), which misses our bar of 0.6, though an absorption also has the attraction that these leave out. The error in a change was 1.2 eV, against 2.1 for predicting none. HSE06's thermodynamic levels in two silicate glasses failed against redox potentials in melts: under 80% of pairs were in order, and changes were worse than predicting none. A melt compensates each charge and these cells don't, and the errors follow the defect's charge, by about 1 eV for each unit.", "definitions": "A level is the Fermi level at which two relaxed charges are equal in energy, whatever barrier lies between them. A vertical level keeps the atoms of its first charge, and has no attraction between electron and hole. Each method's edges are its own highest filled and lowest empty levels of the same cell with nothing added. They can be tail states, and they and the film's own traps can lie on the miscoordinated atoms that a fast quench leaves. U is the level at which a charge gains an electron less that at which it loses one. It is given only at sites where every carrier is on or beside the defect, and the spin on the Y changes in both steps with no bond between anions made or broken, so its mean needn't be the difference of the mean levels. A carrier counts as spread if under about half of it lies in a sphere of 15 atoms' volume. So small a cell can't hold a shallow, hydrogen-like state. A state with no unpaired electron is spin-restricted. Each method has its own state of each charge, which is the lowest that it found, except that one with a spread carrier has to be 0.7 eV lower to count, and one with a carrier trapped elsewhere 0.5 eV. Charges that weren't tried can be lower, as the film itself can trap further carriers. A bond is any contact within 0.45 Å of the covalent radii's sum that no third atom bridges at over 80°. Formation energies have the Fermi level at the method's own valence edge, and exchange atoms with hcp Y and ω-Zr. They leave out what the glass itself gained, where undoing the defect shows a gain. If the Y held all the change, its formal valence would be the charge plus 4. An atom's spin or share is that in its Voronoi cell.", "charges_tried": ["0", "−1"], "site": "1 of 6", "place_angstrom": [6.22, 5.5, 7.68], "bonds_of_the_Zr_that_was_there_in_r2scan": "O at 2.04, O at 2.10, O at 2.13, O at 2.13, O at 2.19, O at 2.23, O at 2.41 Å", "the_host_cells_atoms_by_number_of_bonds_in_r2scan": {"O": {"2": 1, "3": 48, "4": 23}, "Zr": {"5": 1, "6": 12, "7": 23}}, "structure_before_relaxing_made_from_the_r2scan_host": {"lattice_angstrom": [[10.781, -0.243, 0.271], [-0.239, 11.402, 0.036], [0.272, 0.034, 10.858]], "positions_angstrom": {"O1": [11.08, 0.84, 10.55], "O2": [0.97, 1.37, 7.25], "O3": [10.12, 6.13, 8.56], "O4": [5.57, 4.63, 1.1], "O5": [1.54, 9.35, 1.35], "O6": [9.0, 8.12, 9.72], "O7": [5.75, 11.24, 7.45], "O8": [2.54, 5.81, 5.42], "O9": [9.94, 6.13, 0.72], "O10": [10.01, 3.56, 1.99], "O11": [0.52, 10.02, 9.43], "O12": [8.1, 4.27, 5.64], "O13": [11.04, 8.69, 3.85], "O14": [5.45, 4.95, 3.89], "O15": [10.36, 9.97, 7.36], "O16": [4.99, 7.62, 0.93], "O17": [-0.52, 7.84, 6.15], "O18": [5.62, 1.86, 1.36], "O19": [8.41, 4.07, 10.84], "O20": [6.07, 11.73, 3.92], "O21": [2.15, 5.17, 8.2], "O22": [10.06, 2.67, 4.63], "O23": [7.68, 6.67, 6.72], "O24": [0.89, 3.88, 10.21], "O25": [4.41, 1.62, 6.08], "O26": [2.54, 5.73, 0.32], "O27": [3.29, 10.88, 4.7], "O28": [9.12, -0.2, 4.6], "O29": [1.23, 0.35, 2.14], "O30": [2.76, -0.11, 10.47], "O31": [3.28, 3.02, 0.6], "O32": [5.83, 7.79, 3.59], "O33": [5.27, 1.02, 9.83], "O34": [-0.43, 5.56, 4.37], "O35": [0.93, 6.89, 2.11], "O36": [8.14, 5.87, 2.97], "O37": [4.39, 6.22, 8.71], "O38": [1.71, 8.08, 8.19], "O39": [9.53, 9.22, 1.45], "O40": [6.79, 6.54, 9.44], "O41": [3.18, 8.34, 5.77], "O42": [7.19, 1.91, 5.92], "O43": [7.02, 2.24, 8.62], "O44": [8.09, 4.61, 8.17], "O45": [1.83, 4.36, 2.76], "O46": [7.95, 9.43, 6.35], "O47": [5.34, 3.95, 9.29], "O48": [3.11, 2.7, 8.68], "O49": [8.62, 0.52, 7.54], "O50": [9.14, 12.41, 2.06], "O51": [3.34, 8.42, 10.37], "O52": [5.46, 3.86, 6.73], "O53": [7.6, 7.27, 0.99], "O54": [1.35, 13.51, 4.16], "O55": [4.26, 8.84, 8.1], "O56": [7.71, 1.47, 0.09], "O57": [8.6, 8.17, 4.15], "O58": [2.2, 3.26, 6.22], "O59": [4.01, -0.4, 2.04], "O60": [6.9, -1.09, 1.78], "O61": [2.76, 11.06, 7.49], "O62": [4.19, 2.66, 3.62], "O63": [8.66, 10.75, 9.94], "O64": [9.89, 2.33, 8.91], "O65": [3.8, 6.16, 2.57], "O66": [6.35, 9.64, 9.93], "O67": [5.17, 6.74, 6.21], "O68": [7.3, 2.79, 3.3], "O69": [0.91, -0.24, 4.74], "O70": [3.38, 8.62, 3.16], "O71": [10.54, 3.9, 6.92], "O72": [5.75, 9.67, 5.21], "Zr73": [6.19, 6.28, 2.16], "Zr74": [4.95, 2.17, 7.93], "Zr75": [7.76, 9.18, 0.33], "Zr76": [7.16, 0.15, 9.12], "Zr77": [3.02, 6.83, 7.28], "Zr78": [8.75, 6.02, 10.06], "Zr79": [9.77, 7.43, 2.54], "Zr80": [0.27, 10.77, 0.55], "Zr81": [10.62, 0.96, 3.77], "Zr82": [2.57, 9.82, 9.11], "Zr83": [2.13, -1.22, 3.24], "Zr84": [5.73, 3.05, 4.8], "Zr85": [5.13, 9.99, 3.16], "Zr86": [10.4, 0.12, 8.64], "Zr87": [3.86, 4.08, 2.33], "Zr88": [1.07, 3.33, 8.03], "Zr89": [9.64, 2.4, 0.26], "Zr90": [5.27, 7.92, 9.79], "Zr91": [7.38, -0.11, 5.74], "Zr92": [3.96, 6.89, 4.46], "Zr93": [7.01, 7.96, 5.35], "Zr94": [8.51, 2.8, 7.26], "Zr95": [2.76, 7.63, 1.37], "Zr96": [10.51, 8.19, 8.39], "Zr97": [3.4, 4.5, 9.7], "Zr98": [1.14, 4.1, 4.72], "Zr99": [0.68, 5.1, 1.08], "Zr100": [4.07, 1.07, 11.47], "Zr101": [4.12, 10.05, 6.43], "Zr102": [8.82, 4.11, 3.72], "Zr103": [6.63, 3.13, 10.69], "Zr104": [2.4, 1.22, 5.74], "Zr105": [7.3, 1.0, 2.21], "Zr106": [9.49, 5.68, 6.56], "Zr107": [9.9, 9.42, 5.4], "Y108": [6.22, 5.5, 7.68]}}, "gap_in_hse06_ev": 5.28, "gap_in_r2scan_ev": 4.11, "levels": [{"charges": "0/−1", "above_valence_edge_in_hse06_ev": 0.74, "below_conduction_edge_in_hse06_ev": 4.54, "above_valence_edge_in_r2scan_ev": 0.09, "notes_on_hse06": ["Here the spin changes on the atoms beside the Y, and hardly on the Y itself."]}], "vertical_levels": [{"from_charge": "0", "to_charge": "−1", "above_valence_edge_in_hse06_ev": 2.43, "below_conduction_edge_in_hse06_ev": 2.85}], "states_in_hse06": [{"charge": "0", "unpaired_electrons": 1, "carriers": "on or beside the defect", "lowest_of_the_charges_tried_at_fermi_levels": "below 0.74 eV", "formation_energy_in_r2scan_ev": 2.33, "bonds_of_the_added_Y": "O at 2.16, O at 2.25, O at 2.25, O at 2.25, O at 2.30, O at 2.35, O at 2.47, O at 2.96 Å", "atoms_with_most_spin": [{"atom": "O12", "spin": 0.69, "from_the_added_atom_angstrom": 3.0, "bonds": "Zr at 2.20, Zr at 2.27, Zr at 2.55, Zr at 2.57, Y at 2.96 Å"}, {"atom": "O42", "spin": 0.19, "from_the_added_atom_angstrom": 4.1, "bonds": "Zr at 2.07, Zr at 2.10, Zr at 2.22 Å"}], "other_minima": [{"uncorrected_energy_over_this_in_hse06_ev": -0.31, "unpaired_electrons": 1, "carriers": "some trapped elsewhere in the film"}], "unpaired_electrons_tried_in_either_method": [1], "starts": {"HSE06": 4, "r²SCAN": 9}, "largest_force_ev_per_angstrom": 0.038, "relaxed_positions_of_atoms_that_moved_over_0.15_angstrom": {"O12": [7.91, 4.07, 5.61], "O23": [7.78, 6.42, 6.29], "O44": [8.27, 4.62, 8.12], "O52": [5.34, 3.73, 6.66]}}, {"charge": "−1", "unpaired_electrons": 0, "lowest_of_the_charges_tried_at_fermi_levels": "above 0.74 eV", "formation_energy_in_r2scan_ev": 2.43, "correction_included_in_hse06_ev": 0.08, "bonds_of_the_added_Y": "O at 2.16, O at 2.21, O at 2.25, O at 2.28, O at 2.31, O at 2.34, O at 2.47, O at 2.99 Å", "unpaired_electrons_tried_in_either_method": [0], "starts": {"HSE06": 1, "r²SCAN": 7}, "largest_force_ev_per_angstrom": 0.029, "relaxed_positions_of_atoms_that_moved_over_0.15_angstrom": {"O44": [8.25, 4.61, 8.19], "O52": [5.37, 3.75, 6.66], "O53": [7.67, 7.36, 1.15]}}]}